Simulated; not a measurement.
{"material": "amorphous SiO₂/largely crystalline HfO₂ with an oxide layer of 50% Dy and 50% Zr, at 3.6×10¹⁴ cations/cm²", "family": "thinner and thicker dipole layers between amorphous silica and largely crystalline hafnia", "design": {"dopant": "Dy", "codopant": "Zr", "share": 50, "cations": 4}, "added_cations_1e14_per_cm2": {"Dy": 1.81, "Zr": 1.81}, "method": "Learned potentials made this structure. NEP89 quenched the two films, and PET-MAD relaxed them, and then, with every mass set to 25 u, melted the middle of the stack at 5000 K, held it at 3200 K for 4.5 ps, cooled it to 1400 K in 9 ps and then to 100 K, and relaxed it. r²SCAN in our DFT code at 500 eV (PAW, Γ point, dipole correction) then relaxed it for up to 12 steps, towards 0.12 eV/Å. Atoms tagged 0 stayed where the potentials put them, and those tagged 2 moved as one body. The undoped stacks' and crystalline oxides' values were calculated beforehand in our DFT code, with the same PAW files. A threshold shift is the vacuum step of a blank, which is the same stack with a layer of HfO₂, less this stack's. The learned potential is poor for open 4f shells, so it melted Y in place of Dy, and only the DFT relaxation tells the two apart. There Dy is trivalent, with its 4f electrons held in the core, so their levels are left out of the gap. The blank's layer has as many cations as this one. What HSE06 adds to the blank is taken from a blank with eight. No cell was tested for whether bonds still join the silica to the hafnia.", "check_against_measurements": "At this dose the method failed its check. With La, Al and Y, mean shifts from the blank were 0.165 V off, where predicting no shift gives 0.166, though the three came out in the measured order. From the stack with no layer, which wasn't the check's zero, they were 0.05 V off. The measured values were interpolated or scaled from other doses, and the other elements and quantities are unchecked at this one. Measured with Dy alone, in other stacks: about −0.25 V from a 1 nm cap, of which an unknown share reached the interface (Van Elshocht et al., Journal of Vacuum Science and Technology B 27, 209, 2009). No measured shift was compared for Zr.", "limits": "There is no silicon channel, gate metal or fixed charge, and the layer was put at the interface by hand. The potentials have no explicit long-range electrostatics. PET-MAD's energies favour large dipoles more than r²SCAN's do, so it probably exaggerates differences between layers. The slab's free faces can set its gap. The melt's height is fixed by an assumed volume for each oxide, which the added thickness mostly repeats.", "note": "This is one small glass. Its step scatters from glass to glass by 0.6 to 1.2 V, depending on the layer, so only the mean of many is a prediction. A state's shares are as our DFT code divides it among the atoms, and another division would give other shares.", "caution": "Some of these results are doubtful; see the notes after them.", "zero_of_the_shifts": "The blank only adds HfO₂ to HfO₂, which should shift nothing, yet its vacuum step lies 0.21 ± 0.05 V from that of the stack with no layer, for an unknown cause. So the zero of these shifts is unsure by about that much, and those from the blank were mostly more negative than the measured ones. This layer's mean shift is negative from the blank and positive from the stack with no layer, so the calculation doesn't show which way it moves a threshold.", "threshold_shift_of_all_cells_V": {"mean": -0.064, "standard_error": 0.065, "cells": 128, "mean_from_the_stack_with_no_layer": 0.15}, "r2SCAN": {"vacuum_step_hafnia_less_silica_eV": -1.179, "slab_gap_eV": 4.026, "highest_filled_state_shares": {"Si": 0.0, "O": 0.94, "Hf": 0.05, "Dy": 0.0, "Zr": 0.0}, "lowest_empty_state_shares": {"Si": 0.01, "O": 0.48, "Hf": 0.42, "Dy": 0.02, "Zr": 0.07}, "threshold_shift_V": -0.407, "largest_force_left_eV_per_angstrom": 0.115, "dopants": {"Dy": {"effective_coordination_number": 4.74, "oxygen_bond_angstrom": 2.235, "share_of_its_oxygens_on_Si": 0.2, "share_of_its_oxygens_on_Hf": 0.9}, "Zr": {"effective_coordination_number": 4.73, "oxygen_bond_angstrom": 2.026, "share_of_its_oxygens_on_Si": 0.44, "share_of_its_oxygens_on_Hf": 0.44}}, "Si_O_Si_bridges": 43, "oxygens_on_one_Si": 10, "O_O_bonds": 0}, "structure_from_the_learned_potentials": {"cell_angstrom": [10.5, 10.5, 28.0], "elements": "Si Si Si Si O Si O O O O O O O O Si O Si O O O O Si Si O Si O Si Si O Si O Si O O Si O O Si Si O Si O O O Si O Si O O O O O O O O Si O O O Si O O O O O O Si O O O Si O O O O Hf Hf Hf O O Hf O Hf O Hf O O Hf O O Hf Hf O O Hf Hf O O Hf Hf O O O O Hf O O Hf O Hf O O Hf O O O O O O O Hf O O O O Hf Hf O O O O O Hf Hf O O O O O O O O Hf Hf O O O Dy O O Zr Zr Dy O O", "tags": "10110101010010101001100110010000001010010001110011011111001011010101111012222222211112211112212111111122111221212121221211121121221112221212222211111111111", "positions_angstrom": [[7.37, 6.24, 13.831], [0.029, 0.477, 6.3], [8.616, 1.558, 10.521], [2.523, 2.024, 10.099], [0.359, 4.674, 5.661], [10.26, 1.638, 12.901], [9.82, 3.483, 7.683], [1.613, 0.983, 16.621], [0.684, 6.24, 7.871], [7.462, 7.598, 14.775], [0.181, 1.954, 5.649], [3.672, 9.9, 7.952], [9.584, 7.513, 10.276], [10.15, 7.222, 5.672], [4.283, 4.114, 9.482], [7.643, 7.976, 5.75], [10.231, 6.297, 9.295], [6.54, 6.491, 7.548], [8.519, 3.264, 5.38], [3.47, 6.675, 14.686], [8.182, 5.032, 14.622], [5.299, 6.483, 8.56], [2.772, 0.63, 7.351], [2.617, 4.998, 12.28], [0.232, 9.299, 13.461], [7.267, 3.893, 7.602], [9.726, 9.904, 8.821], [1.886, 4.705, 10.859], [4.418, 3.445, 8.051], [9.18, 8.419, 6.176], [9.658, 9.838, 5.501], [4.358, 3.107, 6.481], [4.987, 6.878, 5.469], [2.139, 1.494, 8.579], [8.691, 3.46, 14.683], [1.559, 10.446, 6.509], [7.644, 8.783, 11.633], [0.732, 6.16, 6.241], [6.57, 6.749, 5.96], [5.162, 7.945, 9.211], [3.713, 6.039, 6.132], [9.44, 8.628, 7.796], [3.912, 6.239, 7.736], [4.006, 2.745, 10.36], [4.205, 9.241, 9.386], [2.878, 8.747, 10.208], [8.556, 4.02, 8.557], [9.779, 0.637, 7.745], [7.364, 1.476, 11.526], [8.102, 6.352, 12.365], [2.232, 6.563, 5.739], [2.429, 0.703, 10.994], [5.471, 5.235, 9.63], [9.827, 8.091, 12.932], [8.44, 2.977, 9.772], [8.811, 7.667, 11.733], [7.074, 5.351, 5.309], [8.817, 5.601, 8.88], [10.038, 1.512, 11.304], [9.993, 3.36, 6.072], [0.578, 5.562, 10.472], [1.25, 1.929, 13.435], [3.708, 4.437, 5.784], [0.544, 9.717, 9.73], [3.584, 1.677, 6.392], [1.482, 3.14, 10.638], [7.146, 3.866, 5.978], [2.964, 5.014, 9.704], [5.055, 10.222, 10.348], [8.544, 0.096, 9.738], [1.759, 9.742, 10.813], [5.812, 2.971, 5.747], [2.556, 3.328, 18.334], [0.574, 6.608, 22.638], [7.578, 6.608, 22.631], [4.077, 10.489, 21.16], [5.826, 2.654, 22.261], [7.577, 10.491, 21.162], [5.826, 4.124, 20.868], [9.329, 6.653, 20.675], [9.326, 2.653, 22.267], [0.871, 9.096, 14.938], [2.425, 2.015, 14.989], [0.246, 8.07, 18.19], [2.223, 7.224, 18.59], [5.828, 6.652, 20.675], [9.327, 4.125, 20.877], [3.879, 4.412, 17.27], [9.15, 10.278, 16.92], [6.309, 0.3, 16.611], [7.257, 8.924, 16.324], [7.577, 5.239, 21.158], [7.573, 3.801, 22.688], [0.096, 2.674, 18.365], [0.577, 5.241, 21.163], [9.292, 6.728, 18.612], [7.51, 0.111, 19.094], [7.676, 7.862, 17.929], [3.992, 5.138, 13.725], [2.188, 1.458, 18.579], [9.266, 2.843, 13.327], [5.458, 8.236, 16.668], [2.323, 1.405, 20.678], [2.326, 9.377, 20.877], [9.177, 1.213, 18.496], [9.479, 5.507, 17.101], [9.84, 0.176, 13.512], [0.575, 10.491, 21.164], [5.828, 1.401, 20.678], [5.687, 6.85, 18.455], [2.323, 6.656, 20.68], [7.523, 5.53, 19.016], [4.077, 5.24, 21.159], [4.207, 3.157, 14.454], [4.078, 6.606, 22.633], [5.638, 5.46, 16.893], [9.326, 9.376, 20.872], [4.077, 3.799, 22.686], [4.023, 0.594, 18.916], [5.827, 9.374, 20.871], [5.919, 1.268, 18.434], [0.572, 0.162, 18.951], [7.623, 2.508, 18.257], [0.576, 1.359, 22.638], [0.577, 5.555, 19.068], [0.605, 9.649, 16.897], [2.326, 2.653, 22.264], [7.282, 2.762, 15.153], [7.575, 9.05, 22.688], [0.573, 9.051, 22.689], [2.348, 5.838, 17.216], [5.078, 2.643, 17.104], [0.651, 4.274, 17.306], [2.325, 7.904, 22.265], [4.077, 9.048, 22.687], [0.577, 3.801, 22.691], [4.301, 5.266, 19.033], [7.577, 1.358, 22.637], [4.08, 7.837, 18.943], [4.076, 1.357, 22.632], [2.327, 4.126, 20.874], [9.326, 1.404, 20.681], [5.827, 7.902, 22.261], [9.326, 7.902, 22.261], [1.413, 9.364, 12.341], [3.775, 0.519, 15.091], [5.86, 5.711, 13.5], [3.666, 8.673, 15.509], [6.047, 0.156, 13.708], [2.422, 8.784, 17.195], [5.603, 1.551, 15.1], [6.433, 10.296, 11.792], [7.531, 4.329, 17.091], [2.137, 3.773, 15.879], [9.716, 3.335, 15.914]]}, "structure_after_r2SCAN": {"cell_angstrom": [10.5, 10.5, 28.0], "elements": "Si Si Si Si O Si O O O O O O O O Si O Si O O O O Si Si O Si O Si Si O Si O Si O O Si O O Si Si O Si O O O Si O Si O O O O O O O O Si O O O Si O O O O O O Si O O O Si O O O O Hf Hf Hf O O Hf O Hf O Hf O O Hf O O Hf Hf O O Hf Hf O O Hf Hf O O O O Hf O O Hf O Hf O O Hf O O O O O O O Hf O O O O Hf Hf O O O O O Hf Hf O O O O O O O O Hf Hf O O O Dy O O Zr Zr Dy O O", "tags": "10110101010010101001100110010000001010010001110011011111001011010101111012222222211112211112212111111122111221212121221211121121221112221212222211111111111", "positions_angstrom": [[7.11, 6.02, 13.686], [0.029, 0.477, 6.3], [8.491, 1.504, 10.428], [2.494, 1.982, 10.11], [0.359, 4.674, 5.661], [9.986, 1.444, 12.806], [9.82, 3.483, 7.683], [1.144, 0.598, 16.492], [0.684, 6.24, 7.871], [7.136, 7.345, 14.671], [0.181, 1.954, 5.649], [3.672, 9.9, 7.952], [9.536, 7.481, 10.251], [10.15, 7.222, 5.672], [4.241, 4.108, 9.48], [7.643, 7.976, 5.75], [10.221, 6.298, 9.276], [6.54, 6.491, 7.548], [8.519, 3.264, 5.38], [3.111, 6.376, 14.672], [7.875, 4.776, 14.449], [5.299, 6.483, 8.56], [2.772, 0.63, 7.351], [2.465, 4.866, 12.244], [0.037, 9.109, 13.346], [7.267, 3.893, 7.602], [9.726, 9.904, 8.821], [1.798, 4.627, 10.803], [4.418, 3.445, 8.051], [9.18, 8.419, 6.176], [9.658, 9.838, 5.501], [4.358, 3.107, 6.481], [4.987, 6.878, 5.469], [2.139, 1.494, 8.579], [8.277, 3.19, 14.564], [1.559, 10.446, 6.509], [7.532, 8.652, 11.538], [0.732, 6.16, 6.241], [6.57, 6.749, 5.96], [5.153, 7.945, 9.208], [3.713, 6.039, 6.132], [9.44, 8.628, 7.796], [3.912, 6.239, 7.736], [3.959, 2.738, 10.368], [4.165, 9.216, 9.37], [2.852, 8.71, 10.205], [8.556, 4.02, 8.557], [9.779, 0.637, 7.745], [7.239, 1.406, 11.426], [7.884, 6.201, 12.242], [2.232, 6.563, 5.739], [2.386, 0.658, 11.011], [5.425, 5.237, 9.636], [9.681, 7.853, 12.869], [8.378, 2.959, 9.745], [8.659, 7.508, 11.658], [7.074, 5.351, 5.309], [8.817, 5.601, 8.88], [9.912, 1.421, 11.201], [9.993, 3.36, 6.072], [0.516, 5.518, 10.444], [0.964, 1.734, 13.332], [3.708, 4.437, 5.784], [0.534, 9.699, 9.71], [3.584, 1.677, 6.392], [1.397, 3.07, 10.573], [7.146, 3.866, 5.978], [2.897, 4.971, 9.674], [4.98, 10.24, 10.301], [8.458, 0.035, 9.656], [1.723, 9.697, 10.81], [5.812, 2.971, 5.747], [2.025, 2.944, 18.208], [-0.078, 6.196, 22.487], [6.925, 6.195, 22.48], [3.425, 10.076, 21.009], [5.174, 2.241, 22.11], [6.924, 10.078, 21.011], [5.174, 3.712, 20.717], [8.676, 6.24, 20.524], [8.673, 2.24, 22.116], [0.627, 8.883, 14.829], [2.019, 1.684, 14.937], [-0.376, 7.639, 17.976], [1.61, 6.823, 18.461], [5.176, 6.239, 20.524], [8.675, 3.712, 20.726], [3.276, 4.068, 17.107], [8.584, 9.897, 16.753], [5.8, -0.001, 16.487], [6.759, 8.613, 16.237], [6.925, 4.826, 21.007], [6.92, 3.388, 22.537], [-0.43, 2.238, 18.278], [-0.075, 4.828, 21.012], [8.666, 6.315, 18.467], [6.894, -0.285, 18.936], [7.105, 7.5, 17.82], [3.769, 4.903, 13.714], [1.57, 1.105, 18.457], [8.932, 2.583, 13.24], [4.937, 7.947, 16.548], [1.671, 0.992, 20.527], [1.673, 8.964, 20.726], [8.569, 0.821, 18.364], [8.826, 5.046, 17.008], [9.588, -0.053, 13.341], [-0.078, 10.078, 21.013], [5.176, 0.989, 20.527], [5.086, 6.499, 18.296], [1.67, 6.243, 20.529], [6.864, 5.15, 18.867], [3.424, 4.827, 21.008], [3.781, 2.914, 14.468], [3.426, 6.193, 22.482], [5.03, 5.134, 16.71], [8.673, 8.963, 20.721], [3.425, 3.386, 22.535], [3.414, 0.229, 18.759], [5.175, 8.961, 20.72], [5.313, 0.901, 18.308], [-0.043, -0.266, 18.782], [7.06, 2.134, 18.158], [-0.076, 0.946, 22.487], [-0.052, 5.148, 18.936], [0.062, 9.279, 16.801], [1.674, 2.24, 22.113], [6.826, 2.536, 14.977], [6.923, 8.637, 22.537], [-0.079, 8.638, 22.538], [1.71, 5.467, 17.076], [4.613, 2.347, 17.0], [0.07, 3.871, 17.202], [1.673, 7.491, 22.114], [3.425, 8.635, 22.536], [-0.076, 3.389, 22.54], [3.679, 4.903, 18.873], [6.924, 0.946, 22.486], [3.47, 7.447, 18.797], [3.423, 0.944, 22.482], [1.674, 3.713, 20.724], [8.674, 0.992, 20.53], [5.175, 7.489, 22.11], [8.673, 7.49, 22.11], [1.272, 9.246, 12.289], [3.398, 0.195, 14.924], [5.6, 5.507, 13.354], [3.104, 8.401, 15.444], [5.82, -0.011, 13.584], [1.848, 8.418, 17.137], [5.178, 1.269, 14.995], [6.361, 10.2, 11.719], [6.872, 3.923, 16.966], [1.589, 3.392, 15.808], [9.245, 2.933, 15.816]]}, "notes_on_the_results": {"known_limit": "Where our DFT code holds a lanthanide's 4f shell in the core, it uses pslibrary's PAW files with an added f projector. That projector was set by agreement with VASP, so a repeat in VASP isn't wholly independent. "}, "run_times": ["melt and quench of 2 cells with the learned potential PET-MAD, 64 runs (155 atoms): 1,913 to 5,503 s each on 4 vCPUs (AMD EPYC, Intel Xeon).", "r²SCAN relaxation in our DFT code, 128 runs (155 atoms): 96 to 713 s each on 16 vCPUs (AMD EPYC, Intel Xeon).", "HSE06 single point in our DFT code, 4 runs (155 atoms): 552 to 812 s each on 16 vCPUs (AMD EPYC)."]}